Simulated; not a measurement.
{"formula": "Ag2ZnAlF7", "space_group": "Imma", "property": "relaxed structure and formation energy", "method": {"name": "r²SCAN", "program": "dft", "known_error": "On oxides and halides in our tests, it missed measured formation enthalpies by 0.07 eV per atom and volumes by 1% on average. Its competing phases and elements may have used one too. Put on one zero, their energies agreed within 0.13 meV per atom in nine of ten, but about one magnetic run in fifty ended in another state."}, "notes": ["A learned potential took the relaxation's first steps, and DFT finished it. No distortion of lower symmetry was looked for, except any that an order of spins or orbitals brings, so the crystal may be unstable against one.", "The hull is built from a list of measured and predicted phases of these elements, in the same method. Most of those were relaxed by a learned potential and then loosely by DFT, which in a few left the potential's cell as it was.", "In our tests the cohesive energies of 22 transition metals missed by 0.4 eV per atom on average, and a compound carries its elements' errors in proportion.", "A label such as Ag1 counts that element's sites, in the structure's order.", "The formation energy is relative to fcc Ag, hcp Zn, fcc Al and F₂ molecules.", "Our list of phases has no other structure of this formula, so none was compared.", "r²SCAN puts Cu's and Ag's filled d levels too high, so such a compound's gap is typically 1 to 2 eV too narrow, and can close."], "values": {"formation_energy_eV_per_atom": -2.556, "energy_above_hull_meV_per_atom": 1, "cohesive_energy_eV_per_atom": 4.1, "band_gap_eV": 2.26, "gap_is_direct": false, "least_direct_gap_eV": 2.31, "density_g_per_cm3": 5.28, "volume_Å3_per_atom": 12.61, "magnetic_order": "none", "dimensions_of_bonding": 3, "is_polar": false, "nearest_neighbours_Å": {"Al–F": 1.8, "Zn–F": 2.0, "Ag–F": 2.37}, "neighbours": {"Ag1": "8 F (2 at 2.37, 4 at 2.62 and 2 at 2.73 Å) [AgF₈ hexagonal bipyramid]", "Ag2": "8 F (4 at 2.46 and 4 at 2.87 Å)", "Zn": "6 F (2 at 2.00 and 4 at 2.02 Å) [ZnF₆ octahedron, angles 86 to 94°]", "Al": "6 F (4 at 1.80 and 2 at 1.83 Å) [AlF₆ octahedron]", "F1": "2 Zn at 2.00 Å (129° apart) and 2 Ag at 2.73 Å", "F2": "1 Al at 1.83 Å and 3 Ag (1 at 2.37 and 2 at 2.46 Å)", "F3": "1 Al at 1.80 Å, 1 Zn at 2.02 Å (Al–F–Zn 145°) and 2 Ag at 2.62 and 2.87 Å"}, "shortest_distances_of_other_pairs_Å": {"Ag–Ag": 3.6, "Ag–Al": 3.6, "Zn–Zn": 3.6, "Ag–Zn": 3.64, "Zn–Al": 3.64}, "lowest_mixture_of_other_formulas": [{"formula": "Ag2AlF5", "space_group": "Immm", "share_of_atoms": 0.727, "formation_energy_eV_per_atom": -2.545, "structure_is_from": "Alexandria"}, {"formula": "ZnF2", "space_group": "P4_2/mnm", "share_of_atoms": 0.273, "formation_energy_eV_per_atom": -2.591, "structure_is_from": "the Materials Project"}], "energy_above_that_mixture_meV_per_atom": 1}, "structure": {"cell": {"a": 7.204, "b": 10.119, "c": 7.611}, "sites": [["Ag", "4a", 0, 0, 0], ["Ag", "4c", 0.25, 0.25, 0.25], ["Zn", "4d", 0.25, 0.25, 0.75], ["Al", "4b", 0, 0, 0.5], ["F", "4e", 0, 0.25, 0.8639], ["F", "8h", 0, 0.0868, 0.2893], ["F", "16j", 0.1801, 0.1105, 0.5718]], "relaxed_in": "r²SCAN", "before_relaxation": {"source": "a calculated one from the Materials Cloud three-dimensional crystals database, as copied in the data set Massive Atomic Diversity", "space_group": "Imma", "cell": {"a": 7.191, "b": 10.139, "c": 7.612}, "sites": [["Ag", "4a", 0, 0, 0], ["Ag", "4c", 0.25, 0.25, 0.25], ["Zn", "4d", 0.25, 0.25, 0.75], ["Al", "4b", 0, 0, 0.5], ["F", "4e", 0, 0.25, 0.8642], ["F", "8h", 0, 0.0875, 0.2874], ["F", "16j", 0.1815, 0.1107, 0.5709]]}}, "notes_on_the_results": {"notes": ["Through its 8 F, Ag1 shares edges with 4 Ag, 4 Zn and 2 Al, and corners with 2 Ag and 2 Al. Through its 8 F, Ag2 shares edges with 6 Ag, 2 Zn and 4 Al. Through its 6 F, Zn shares edges with 6 Ag, and corners with 2 Zn (Zn–F–Zn 129°) and 4 Al. Through its 6 F, Al shares edges with 6 Ag, and corners with 2 Ag and 4 Zn.", "No moments survive from a start with parallel spins.", "The band gap is indirect, from the zone-boundary point k = (0.5, 0, 0.5) to Γ. The least direct gap lies at Γ. Here k is in the reciprocal axes of the conventional cell."]}, "run_times": {"relaxation_and_ground_state": ["The learned potential PET-MAD, first guess at the structure, which DFT may not use (22 atoms): 13 s on 4 vCPUs (AMD EPYC).", "r²SCAN single point, 2 runs (22 atoms): 15 s (45 k-points, spin-polarised) and 17 s (5×5×5 k-mesh) on 4 vCPUs (AMD EPYC).", "r²SCAN relaxation (22 atoms, 45 k-points, 5 steps): 10 s on 16 vCPUs (AMD EPYC).", "r²SCAN single point with band energies (22 atoms, 45 k-points, bands at 55 k-points): 7 s on 16 vCPUs (AMD EPYC).", "r²SCAN single point with band energies (22 atoms, 45 k-points, bands at 9 k-points): 7 s on 4 vCPUs (AMD EPYC).", "Together these used 8.0 vCPU-minutes."]}}